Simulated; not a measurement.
{"material": "Sc5Re2C7", "space_group": "Cmmm (65)", "method": "Plane-wave PAW DFT in our DFT code, on a perfect, fully ordered crystal, which may really be disordered, or stable only at another pressure or temperature. The main method, r²SCAN, relaxed it at 0 K within its space group, and searched its primitive cell for a lower electronic or magnetic state. Its Fermi surface is in r²SCAN, PBEsol, LAK (the meta-GGA of Lebeda, Aschebrock and Kümmel), HSE06 and r²SCAN with spin–orbit coupling, all from that structure and any moments, with no further search. Spin–orbit coupling is left out unless it's named. The interpolated bands were cut into sheets at a row of energies, for a thermal mean at 295 K, and Chambers's formula was summed over the electrons' semiclassical orbits on them, without magnetic breakdown. Except in any section on phonons, the scattering isn't calculated. Every state is assumed to have either the same mean free path λ or the same relaxation time, whose size then cancels from the weak-field Hall coefficient.", "definitions": "The Hall tensor R is that of E = (R B) × J, and is negative for electrons. Its mean is a third of its trace. The Hall density is 1/|eR|, from that mean, and counts the carriers only for a single round pocket. ρλ is the resistivity times an equal path, and its mean is that of the mean conductivity. The Hall mobility is the size of the mean R over the mean resistivity, so in an anisotropic metal it mixes directions. It's left out where the anisotropy is extreme, or puts it above the mobility for every choice of axes. The ballistic conductance is per area of the named plane. x lies along a, y in the plane of a and b, and z at right angles to both.", "tests": "Our tests, as shares of a Hall tensor's largest component (or of 0.5e-10 m³/C, if that is more), for assumed scattering: in the main method, finer meshes and sheets moved about 4,000 metals' tensors at 0 K by a median 0.3%, about one in 100 by over 10%, and the worst by 56%. Our own sum over the triangles stands in for the orbits where the usual sheets failed, where ρλ differs over tenfold between directions, or where the tensors at 0 and 295 K lie very far apart. In PBEsol, VASP with BoltzTraP2 repeated 131 cells of up to 8 atoms within a median 2.5% for equal paths and 5% for equal times, though a tenth were over about 20% off, and the worst 73%. The finer settings moved the mean transverse magnetoresistance at 100 T nm by a median 0.3% of itself and up to 20%, where it's over 0.001%. HSE06's k-mesh is twice as coarse as the others', and neither it nor the phonons' meshes were tested.", "lab_check": "Our Hall coefficients missed their lab check, which was fixed beforehand for equal paths. In 15 nonmagnetic compounds at room temperature, two of them silicides and none an aluminide, the main method's differed from the measured ones by a median 59%, with one sign wrong, and 5 of 14 elements' signs were wrong too. For equal times the compounds' differed by 57%, with no sign wrong. With the phonons' own scattering they differed by 39%, with no sign wrong, in the 14 that gave a value. Most of the measurements are of films or were read off figures, and three doubtful ones were left out. Other studies of three of our worst misses, which we looked for only afterwards, differ from those used by up to tenfold and lie nearer to ours, so these figures may overstate our errors up to twofold.", "doubts": ["Some of these results are doubtful; see the notes after them."], "with_the_phonons'_scattering": "Its phonons weren't calculated, so its stability is unchecked too.", "Hall_coefficient_at_295_K_for_assumed_scattering_1e-10_m3_C": {"r²SCAN": {"equal_mean_free_paths": {"field along a": 6.57, "field along b": -2.69, "field along c": 14.0, "mean": 5.95}, "equal_relaxation_times": {"field along a": 8.03, "field along b": 1.32, "field along c": 19.8, "mean": 9.72}}, "PBEsol": {"equal_mean_free_paths": {"field along a": 7.6, "field along b": -1.4, "field along c": 14.7, "mean": 6.96}, "equal_relaxation_times": {"field along a": 9.19, "field along b": 2.48, "field along c": 19.7, "mean": 10.5}}, "LAK": {"equal_mean_free_paths": {"field along a": 5.5, "field along b": -3.77, "field along c": 13.9, "mean": 5.2}, "equal_relaxation_times": {"field along a": 6.74, "field along b": 0.497, "field along c": 19.9, "mean": 9.06}}, "HSE06": {"equal_mean_free_paths": {"field along a": 6.53, "field along b": -2.59, "field along c": 13.8, "mean": 5.91}, "equal_relaxation_times": {"field along a": 7.95, "field along b": 1.39, "field along c": 19.1, "mean": 9.49}}, "r²SCAN with spin–orbit coupling": {"equal_mean_free_paths": {"field along a": 6.22, "field along b": -2.6, "field along c": 16.0, "mean": 6.53}, "equal_relaxation_times": {"field along a": 7.16, "field along b": 1.46, "field along c": 22.4, "mean": 10.3}}}, "its_mean_for_equal_paths": {"sign": "All 5 methods with a value have it positive, though they share that assumption.", "range_across_methods_1e-10_m3_C": 1.76, "as_percent_of_their_mean_size": 29.0}, "from_that_mean": {"r²SCAN": {"sign": "as of holes", "Hall_density_1e22_per_cm3": 1.05, "Hall_density_per_atom": 0.128, "Hall_mobility_for_each_nm_of_path_cm2_V_s": 2.13}, "PBEsol": {"sign": "as of holes", "Hall_density_1e22_per_cm3": 0.897, "Hall_density_per_atom": 0.109, "Hall_mobility_for_each_nm_of_path_cm2_V_s": 2.42}, "LAK": {"sign": "as of holes", "Hall_density_1e22_per_cm3": 1.2, "Hall_density_per_atom": 0.146, "Hall_mobility_for_each_nm_of_path_cm2_V_s": 1.9}, "HSE06": {"sign": "as of holes", "Hall_density_1e22_per_cm3": 1.06, "Hall_density_per_atom": 0.129, "Hall_mobility_for_each_nm_of_path_cm2_V_s": 2.08}, "r²SCAN with spin–orbit coupling": {"sign": "as of holes", "Hall_density_1e22_per_cm3": 0.956, "Hall_density_per_atom": 0.116, "Hall_mobility_for_each_nm_of_path_cm2_V_s": 2.28}}, "by_band_in_r²SCAN_for_equal_paths": {"about": "The bands near the Fermi level, upwards in energy, but for those with next to no part. Two that a screw axis sticks together on a face of the zone count as one.", "bands": [{"percent_of_the_conductivity": 21.5, "part_of_the_mean_Hall_coefficient_1e-10_m3_C": 1.92}, {"percent_of_the_conductivity": 72.6, "part_of_the_mean_Hall_coefficient_1e-10_m3_C": 7.54}, {"percent_of_the_conductivity": 6.0, "part_of_the_mean_Hall_coefficient_1e-10_m3_C": -3.51}]}, "magnetoresistance": {"about": "The rise of the resistivity in a field, in % and to no finer than 0.001, for equal paths. It depends only on the field times the path. A mean is over fields and currents along x, y and z. These values have no lab check.", "transverse_mean": {"r²SCAN": {"100 T nm": 1.7, "1000 T nm": 53.0}, "PBEsol": {"100 T nm": 1.9, "1000 T nm": 54.0}, "LAK": {"100 T nm": 1.6, "1000 T nm": 52.0}, "HSE06": {"100 T nm": 1.7, "1000 T nm": 52.0}, "r²SCAN with spin–orbit coupling": {"100 T nm": 1.6, "1000 T nm": 52.0}}, "longitudinal_mean": {"r²SCAN": {"100 T nm": 0.91, "1000 T nm": 20.0}, "PBEsol": {"100 T nm": 0.97, "1000 T nm": 19.0}, "LAK": {"100 T nm": 0.9, "1000 T nm": 21.0}, "HSE06": {"100 T nm": 0.85, "1000 T nm": 20.0}, "r²SCAN with spin–orbit coupling": {"100 T nm": 0.8, "1000 T nm": 19.0}}, "in_r²SCAN_at_100_T_nm": {"field along x": {"current along x": 0.28, "current along y": 1.3, "current along z": 0.2}, "field along y": {"current along x": 2.0, "current along y": 2.0, "current along z": 1.9}, "field along z": {"current along x": 0.97, "current along y": 3.8, "current along z": 0.5}}}, "Fermi_surface": {"r²SCAN": {"rho_lambda_1e-16_ohm_m2": {"along a": 16.5, "along b": 142.0, "along c": 25.1, "mean": 27.9}, "mean_speed_1e5_m_s": 5.08, "ballistic_conductance_1e15_S_m2": {"(001)": 0.266, "(100)": 0.362, "(010)": 0.0873, "(110)": 0.319, "(101)": 0.297, "(011)": 0.262, "(111)": 0.291}}, "PBEsol": {"rho_lambda_1e-16_ohm_m2": {"along a": 17.6, "along b": 139.0, "along c": 24.9, "mean": 28.8}, "mean_speed_1e5_m_s": 4.7, "ballistic_conductance_1e15_S_m2": {"(001)": 0.267, "(100)": 0.344, "(010)": 0.0889, "(110)": 0.304, "(101)": 0.292, "(011)": 0.263, "(111)": 0.287}}, "LAK": {"rho_lambda_1e-16_ohm_m2": {"along a": 16.1, "along b": 141.0, "along c": 24.7, "mean": 27.3}, "mean_speed_1e5_m_s": 5.19, "ballistic_conductance_1e15_S_m2": {"(001)": 0.271, "(100)": 0.37, "(010)": 0.0874, "(110)": 0.327, "(101)": 0.302, "(011)": 0.267, "(111)": 0.297}}, "HSE06": {"rho_lambda_1e-16_ohm_m2": {"along a": 16.5, "along b": 143.0, "along c": 26.4, "mean": 28.4}, "mean_speed_1e5_m_s": 6.1, "ballistic_conductance_1e15_S_m2": {"(001)": 0.255, "(100)": 0.36, "(010)": 0.0849, "(110)": 0.318, "(101)": 0.289, "(011)": 0.251, "(111)": 0.284}}, "r²SCAN with spin–orbit coupling": {"rho_lambda_1e-16_ohm_m2": {"along a": 17.0, "along b": 149.0, "along c": 25.5, "mean": 28.6}, "mean_speed_1e5_m_s": 4.92, "ballistic_conductance_1e15_S_m2": {"(001)": 0.262, "(100)": 0.352, "(010)": 0.0831, "(110)": 0.31, "(101)": 0.29, "(011)": 0.258, "(111)": 0.285}}}, "at_0_K": {"Hall_coefficient_1e-10_m3_C": {"r²SCAN": {"equal_mean_free_paths": {"field along a": 5.11, "field along b": -2.43, "field along c": 13.6, "mean": 5.44}, "equal_relaxation_times": {"field along a": 7.59, "field along b": 1.52, "field along c": 20.0, "mean": 9.72}}}, "largest_change_of_a_component_with_finer_meshes_and_sheets_in_r²SCAN": {"equal_mean_free_paths": {"1e-10_m3_C": 0.04, "percent_of_the_largest_component": 0.3}, "equal_relaxation_times": {"1e-10_m3_C": 0.053, "percent_of_the_largest_component": 0.3}}}, "copper_calculated_likewise": {"Hall_coefficient_at_295_K_1e-10_m3_C": {"with_the_phonons'_scattering": {"r²SCAN": -0.399, "PBEsol": -0.389, "RPBE": -0.477}, "equal_mean_free_paths": {"r²SCAN": -0.357, "PBEsol": -0.358, "LAK": -0.35, "HSE06": -0.375}, "equal_relaxation_times": {"r²SCAN": -0.452, "PBEsol": -0.453, "LAK": -0.444, "HSE06": -0.472}}, "transverse_magnetoresistance_at_100_T_nm_percent": {"r²SCAN": 0.027, "PBEsol": 0.027, "LAK": 0.027, "HSE06": 0.028}}, "structure_in_r²SCAN": {"conventional_cell": {"lengths_A": [7.7709, 13.6622, 3.2135], "angles_deg": [90.0, 90.0, 90.0]}, "primitive_vectors_A": [[3.8855, -6.8311, 0.0], [3.8855, 6.8311, 0.0], [0.0, 0.0, 3.2135]], "fractional_sites": [["Sc", 0.0, 0.0, 0.0], ["Sc", 0.8387, 0.5822, 0.5], ["Sc", 0.1613, 0.4178, 0.5], ["Sc", 0.4178, 0.1613, 0.5], ["Sc", 0.5822, 0.8387, 0.5], ["Re", 0.7847, 0.2153, 0.0], ["Re", 0.2153, 0.7847, 0.0], ["C", 0.5, 0.5, 0.0], ["C", 0.0, 0.5, 0.0], ["C", 0.5, 0.0, 0.0], ["C", 0.3269, 0.3269, 0.0], ["C", 0.6731, 0.6731, 0.0], ["C", 0.8809, 0.1191, 0.5], ["C", 0.1191, 0.8809, 0.5]]}, "notes_on_the_results": {"doubts": ["For a field along at least one axis, the Hall coefficient's sign depends on the scattering.", "In r²SCAN its ρλ differs 8.6-fold between directions, so a polycrystal's Hall coefficient can lie far from this mean."]}, "run_times": ["r²SCAN relaxation of the crystal, with a search for lower electronic states, in our DFT code (14 atoms): 240 s on 32 vCPUs (AMD EPYC 9755).", "r²SCAN Fermi sheets at 295 K, with their orbits in a magnetic field, in our DFT code (14 atoms): 104 s on 16 vCPUs (AMD EPYC).", "r²SCAN Fermi sheets at 0 K, with their orbits in a magnetic field, in our DFT code, 2 runs (14 atoms): 62 to 93 s each on 16 vCPUs (Intel Xeon).", "PBEsol Fermi sheets at 295 K, with their orbits in a magnetic field, in our DFT code (14 atoms): 76 s on 16 vCPUs (AMD EPYC).", "LAK Fermi sheets at 295 K, with their orbits in a magnetic field, in our DFT code (14 atoms): 89 s on 16 vCPUs (AMD EPYC).", "HSE06 Fermi sheets at 295 K, with their orbits in a magnetic field, in our DFT code (14 atoms): 138 s on 16 vCPUs (AMD EPYC).", "r²SCAN with spin–orbit coupling Fermi sheets at 295 K, with their orbits in a magnetic field, in our DFT code (14 atoms): 109 s on 16 vCPUs (AMD EPYC)."]}